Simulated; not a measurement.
{"formula": "CsSrPuBr6", "space_group": "P-31c", "property": "electric field gradients and quadrupole couplings", "method": {"name": "r²SCAN+U (U = 1 eV on Pu)", "program": "dft", "known_error": "In our tests on 74 crystals, none a known magnet or with a U, 83 quadrupole couplings lay typically 10% from the measured ones, but small ones can be far off, and in four salts with nearly degenerate d orbitals Fe's Mössbauer splittings were mostly 1.6 to 3 times too large."}, "notes": ["The gradients are for atoms at rest. Vzz is the tensor's principal value of largest size. A coupling is the size of eQVzz/h, for the isotope's tabulated quadrupole moment Q (Stone, IAEA, INDC(NDS)-0833, 2021).", "Spin–orbit coupling is left out, which can move the gradients at and beside Pu. In our tests it moved some heavy elements' by next to nothing, and Bi's in Bi₂Se₃ by over half.", "The remaining notes are on the crystal's structure and ground state.", "With spin–orbit coupling a gap in r²SCAN+U is usually too narrow, so it needn't be nearer the real one than the gap without.", "r²SCAN+U can choose the wrong magnetic order, or give one to a crystal that really has none."], "caution": "Some of these results are doubtful; see the notes after them.", "values": {"sites": {"Cs": {"Vzz_1e21_V_per_m2": -1.14, "asymmetry": 0.41, "isotope": "133Cs", "quadrupole_coupling_size_MHz": 0.095, "highest_NQR_line_MHz": 0.02}, "Sr": {"Vzz_1e21_V_per_m2": 1.03, "asymmetry": 0.38, "isotope": "87Sr", "quadrupole_coupling_size_MHz": 7.63, "highest_NQR_line_MHz": 1.26}, "Pu": {"Vzz_1e21_V_per_m2": null}, "Br": {"Vzz_1e21_V_per_m2": 7.57, "asymmetry": 0.85, "isotope": "79Br", "quadrupole_coupling_size_MHz": 56.5, "highest_NQR_line_MHz": 31.5}}}, "structure": {"cell": {"a": 7.802, "c": 15.461}, "sites": [["Cs", "2b", 0, 0, 0], ["Sr", "2c", "1/3", "2/3", 0.25], ["Pu", "2d", "2/3", "1/3", 0.25], ["Br", "12i", 0.0152, 0.3821, 0.6418]], "relaxed_in": "r²SCAN+U (U = 1 eV on Pu)", "starting_structure": "a calculated one from the Alexandria database"}, "ground_state": {"method": "r²SCAN+U", "program": "dft", "energy_above_hull_meV_per_atom": 28, "magnetic_order": "ferromagnetic", "kind_of_order_is_decided_in_this_method": false}, "notes_on_the_results": {"notes": ["In 10²¹ V/m², Vzz comes out as +5.46 (asymmetry 0.27) at Pu. That isn't given as a value, since the f shell may be partly filled, and this calculation can't be relied on for which of its orbitals are filled.", "By Löwdin's projections, Br's p orbital along the axis of Vzz holds 1.75 electrons, and the two across it 1.83 each on average. These counts move charge from anions to cations, so they compare only between sites with like neighbours, and to about 0.03 electron. In our tests an imbalance of under 0.2 electron followed the gradient poorly.", "The gradients are those of the magnetic state, whose order, uneven filling of the orbitals or slight distortion can give a site a gradient or an asymmetry that the structure's symmetry forbids. Where it makes a site's atoms differ, the largest is given. Vzz runs from −5.92 to +7.57 at Br. An NQR line leaves out the hyperfine field of that order, which would split it.", "Where the asymmetry is near 1, Vzz's sign and axis say little.", "The remaining notes are on the crystal's structure and ground state.", "The ground state's moments on plutonium are the spins alone, without the orbital moments that spin–orbit coupling brings. The real moments on plutonium, and their order, may be quite different, or they may vanish.", "The magnetic order is undecided, since the lowest states are too close to rank with confidence. The spins lie 7.8 Å or more apart and hardly couple, so they would be paramagnetic at all but the lowest temperatures.", "An order of the f orbitals strains the crystal by up to 0.2% and shifts atoms by up to 0.04 Å, which is averaged out in the structure that is given.", "The electrons with a U may settle in several states, and this is the lowest that a search found in this cell."]}, "run_times": {"this_property": ["r²SCAN+U single point with electric field gradients (18 atoms, 60 k-points, spin-polarised): 2.5 min on 16 vCPUs (Intel Xeon).", "r²SCAN+U single point (18 atoms, 60 k-points, spin-polarised): 2.1 min on 16 vCPUs (Intel Xeon).", "Together these used 73 vCPU-minutes."]}}